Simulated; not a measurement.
{"material": "La₀.₅Bi₀.₅Ga₀.₅Sc₀.₅O₃/SrTiO₃ on SrTiO₃(001)", "family": "junctions of perovskite oxides", "design": {"substrate": "SrTiO3", "face": "001", "first": "La0.5Bi0.5Ga0.5Sc0.5O3", "second": "SrTiO3"}, "junction": "La₀.₅Bi₀.₅Ga₀.₅Sc₀.₅O₃/SrTiO₃ on SrTiO₃(001)", "structure": "perovskite", "substrate": "SrTiO₃", "face": "(001)", "method": {"program": "dft", "version": "0.2.0 for most permittivities and relaxations of superlattices", "settings": "PAW at 520 eV. Each layer is relaxed in r²SCAN as a strained bulk crystal. Its band edges are those of a dielectric-dependent hybrid, which is PBE0 with its share of exact exchange set once to the inverse of the layer's electronic permittivity in r²SCAN. r²SCAN adds the shifts from a finer k-mesh and from spin–orbit coupling. The potentials at the atoms of an r²SCAN superlattice line up the two layers, whose middles are held while the interfaces relax, and the barriers are the mean of its two interfaces'."}, "check_against_measurements": {"summary": "The barrier for holes was compared with five measured junctions (Schafranek et al., 2011; Treske et al., 2015; Baniecki et al., 2017; Kim et al., 2019; Hoffmann et al., 2026), which are too few for a verdict. Two of the five are photoemission values that their authors think 0.3 and 0.4 eV too small, and two more junctions were left out since laboratories disagree. Its mean error was 0.58 eV in a value, more than the measured values' mean size of 0.34 eV, and 0.43 eV in a change between two junctions, which beats predicting no change (0.73 eV) only through one of the five. Two barriers calculated as 1.1 eV were measured as 0.16 and 0.30 eV, and one calculated as −0.54 eV as 0.15 eV. HSE06, which hadn't been chosen beforehand, did better on the same five, with 0.37 eV in a value and 0.16 eV in a change. The barrier for electrons did worse than predicting no change, with a mean error of 1.2 eV on six junctions, whose values were derived from valence offsets and gaps, or from tunnelling fits that their authors call underestimates (Kim et al., 2017 and 2019; Cho et al., 2021). Alloys and the gaps are unchecked.", "properties": {"barrier for holes": {"bar": "missed, with too few cases, an error in a change of 0.43 eV, against a bar of 0.35 and 0.73 for predicting no change, and an error in a value of 0.58 eV, against a bar of 0.17", "least_change_taken_as_resolved": "0.75 eV"}}, "failed": {"barrier for electrons": "an error in a change of 0.83 eV, against a bar of 0.13 and 0.27 for predicting no change"}}, "warnings": "An alloy is one small ordered cell, the interfaces are undoped, and the atoms don't vibrate. Whether a layer could be grown, or would relax its strain, separate or take another structure, is untested. Each bulk layer keeps a centre of inversion, so a ferroelectric is calculated unpolarised. The superlattice's free planes can polarise. In five junctions with a titanate, barring their moves in the plane changed the r²SCAN line-up by up to 0.05 eV. Relaxed in the DFT code's r²SCAN, eleven alloys' lattice constants lay from 0.1% below to 0.8% above the interpolated ones, so an alloy's strains can be out by that much. Two B cations in equal amounts are in rock-salt order, whose gap may be far from a random alloy's. The layers share an AO plane at one interface and a BO₂ plane at the other, and the barriers are the mean of the two. Those planes leave no charge even where the cations' valences differ, so any electron gas is left out.", "definitions": "The barrier for electrons is the second layer's conduction edge less the first's, and that for holes is the first's valence edge less the second's. Of the four methods, the last is the result, and the only one that the check against measurements speaks of. The substrate only sets the lattice in the plane. Strain is positive under tension, against a lattice that in an alloy is interpolated linearly between calculated ones.", "barriers_from_the_first_layer_into_the_second_eV": {"r²SCAN": {"electrons": -1.601, "holes": 0.36}, "HSE06": {"electrons": -1.407, "holes": 0.565}, "dielectric-dependent hybrid": {"electrons": -1.475, "holes": 0.463}, "that hybrid with spin–orbit coupling": {"electrons": -0.811, "holes": 0.465}}, "calculated_alignment": "staggered (type II)", "layers": [{"material": "La₀.₅Bi₀.₅Ga₀.₅Sc₀.₅O₃", "is_an_ordered_model_of_an_alloy": true, "strains_along_the_cell_vectors_in_the_plane_percent": [-1.46, -1.46], "principal_strains_in_the_plane_percent": [-1.46, -1.46], "strain_along_the_growth_percent": 1.65, "mean_bonds_A": {"Ga–O": 1.99, "Sc–O": 2.087}, "mean_B_O_B_angles_degrees": {"in the plane": 150.3, "across the plane": 152.7}, "electronic_permittivity_r2scan": 5.37, "share_of_exact_exchange": 0.186, "orbitals_of_the_edges_r2scan": {"valence": {"O 2p": 0.797, "La 4f": 0.008, "Bi 6s": 0.176}, "conduction": {"O 2s": 0.06, "O 2p": 0.134, "Ga 4s": 0.01, "Ga 4p": 0.013, "Sc 3d": 0.075, "La 5d": 0.052, "La 4f": 0.021, "Bi 6p": 0.628}}, "gap_eV": {"r²SCAN": 3.547, "HSE06": 4.227, "dielectric-dependent hybrid": 4.469, "that hybrid with spin–orbit coupling": 3.793}, "structure_before_relaxing_A": {"symbols": ["O", "O", "O", "O", "O", "O", "O", "O", "O", "O", "O", "O", "Ga", "Sc", "Sc", "Ga", "La", "Bi", "La", "Bi"], "cell": [[5.524, 0.0, 0.0], [0.0, 5.524, 0.0], [0.0, 0.0, 7.998403]], "positions": [[1.2429, 1.5191, -0.199962], [4.0049, 1.2429, 0.199962], [1.5191, 4.2811, -0.199962], [4.2811, 4.0049, 0.199962], [0.276197, 0.0, 1.999601], [2.485803, 2.762, 1.999601], [1.2429, 1.5191, 4.199164], [4.0049, 1.2429, 3.799239], [1.5191, 4.2811, 4.199164], [4.2811, 4.0049, 3.799239], [-0.276197, 0.0, 5.998802], [3.038197, 2.762, 5.998802], [0.0, 0.0, 0.0], [2.762, 2.762, 0.0], [0.0, 0.0, 3.999202], [2.762, 2.762, 3.999202], [2.762, 0.0, 1.999601], [0.0, 2.762, 1.999601], [2.762, 0.0, 5.998802], [0.0, 2.762, 5.998802]]}, "structure_after_relaxing_A": {"symbols": ["O", "O", "O", "O", "O", "O", "O", "O", "O", "O", "O", "O", "Ga", "Sc", "Sc", "Ga", "La", "Bi", "La", "Bi"], "cell": [[5.524, 0.0, 0.0], [0.0, 5.524, 0.0], [0.03663, 0.020041, 8.058724]], "positions": [[1.111302, 1.628901, 7.658536], [3.908986, 1.078654, 0.29701], [1.651644, 4.465387, 7.761715], [4.449328, 3.91514, 0.400188], [0.438814, 0.159591, 1.972476], [2.251355, 2.825996, 2.053756], [1.197957, 1.674017, 4.462508], [3.840476, 1.15615, 3.737084], [1.720153, 4.387891, 4.321641], [4.362673, 3.870023, 3.596216], [5.121816, -0.13955, 6.086249], [3.309275, 2.718044, 6.004969], [-0.0, -0.0, 0.0], [2.762, 2.762, -0.0], [0.018315, 0.01002, 4.029362], [2.780315, 2.77202, 4.029362], [2.822088, -0.185965, 2.025595], [-0.027114, 2.569717, 1.995684], [2.738542, 0.206006, 6.03313], [0.063744, 2.974324, 6.06304]]}}, {"material": "SrTiO₃", "is_an_ordered_model_of_an_alloy": false, "strains_along_the_cell_vectors_in_the_plane_percent": [0.0, 0.0], "principal_strains_in_the_plane_percent": [0.0, 0.0], "strain_along_the_growth_percent": -0.07, "mean_bonds_A": {"Ti–O": 1.955}, "mean_B_O_B_angles_degrees": {"in the plane": 174.8, "across the plane": 172.7}, "electronic_permittivity_r2scan": 5.65, "share_of_exact_exchange": 0.177, "orbitals_of_the_edges_r2scan": {"valence": {"O 2p": 0.995, "Ti 3d": 0.005}, "conduction": {"Ti 3d": 1.0}}, "gap_eV": {"r²SCAN": 2.306, "HSE06": 3.384, "dielectric-dependent hybrid": 3.457, "that hybrid with spin–orbit coupling": 3.447}, "structure_before_relaxing_A": {"symbols": ["O", "O", "O", "O", "O", "O", "O", "O", "O", "O", "O", "O", "Ti", "Ti", "Ti", "Ti", "Sr", "Sr", "Sr", "Sr"], "cell": [[5.524, 0.0, 0.0], [0.0, 5.524, 0.0], [0.0, 0.0, 7.812]], "positions": [[1.2429, 1.5191, -0.195303], [4.0049, 1.2429, 0.195303], [1.5191, 4.2811, -0.195303], [4.2811, 4.0049, 0.195303], [0.276196, 0.0, 1.953], [2.485804, 2.762, 1.953], [1.2429, 1.5191, 4.101303], [4.0049, 1.2429, 3.710697], [1.5191, 4.2811, 4.101303], [4.2811, 4.0049, 3.710697], [-0.276196, 0.0, 5.859], [3.038196, 2.762, 5.859], [0.0, 0.0, 0.0], [2.762, 2.762, 0.0], [0.0, 0.0, 3.906], [2.762, 2.762, 3.906], [2.762, 0.0, 1.953], [0.0, 2.762, 1.953], [2.762, 0.0, 5.859], [0.0, 2.762, 5.859]]}, "structure_after_relaxing_A": {"symbols": ["O", "O", "O", "O", "O", "O", "O", "O", "O", "O", "O", "O", "Ti", "Ti", "Ti", "Ti", "Sr", "Sr", "Sr", "Sr"], "cell": [[5.524, 0.0, 0.0], [0.0, 5.524, 0.0], [0.0, 0.0, 7.806598]], "positions": [[1.380011, 1.382032, 7.718395], [4.142011, 1.379968, 0.088204], [1.381989, 4.144032, 7.718395], [4.143989, 4.141968, 0.088204], [0.123908, 0.000296, 1.95165], [2.638092, 2.762296, 1.95165], [1.380011, 1.382032, 3.991503], [4.142011, 1.379968, 3.815095], [1.381989, 4.144032, 3.991503], [4.143989, 4.141968, 3.815095], [5.400092, -0.000296, 5.854949], [2.885908, 2.761704, 5.854949], [0.0, -0.0, -0.0], [2.762, 2.762, -0.0], [0.0, -0.0, 3.903299], [2.762, 2.762, 3.903299], [2.764419, -0.000317, 1.95165], [-0.002419, 2.761683, 1.95165], [2.759581, 0.000317, 5.854949], [0.002419, 2.762317, 5.854949]]}}], "superlattice": {"thicknesses_A": {"La₀.₅Bi₀.₅Ga₀.₅Sc₀.₅O₃": 22.2, "SrTiO₃": 25.4}, "atoms_held": [1, 3, 6, 8, 11, 14, 17, 20, 23, 26, 29, 31, 34, 36, 39, 42, 45, 48, 51, 53, 56, 59, 63, 66, 70, 73, 76, 79, 82, 85, 89, 92, 95, 98, 102, 105, 108, 111, 115, 118], "structure_before_relaxing_A": {"symbols": ["O", "O", "O", "O", "O", "O", "O", "O", "O", "O", "O", "O", "O", "O", "O", "O", "O", "O", "O", "O", "O", "O", "O", "O", "O", "O", "O", "O", "O", "O", "O", "O", "O", "Ga", "Ga", "Ga", "Sc", "Sc", "Sc", "Sc", "Sc", "Ga", "Ga", "Ga", "La", "La", "La", "Bi", "Bi", "Bi", "La", "La", "Bi", "Bi", "Bi", "O", "O", "O", "O", "O", "O", "O", "O", "O", "O", "O", "O", "O", "O", "O", "O", "O", "O", "O", "O", "O", "O", "O", "O", "O", "O", "O", "O", "O", "O", "O", "O", "O", "O", "O", "O", "O", "O", "O", "Ti", "Ti", "Ti", "Ti", "Ti", "Ti", "Ti", "Ti", "Ti", "Ti", "Ti", "Ti", "Ti", "Sr", "Sr", "Sr", "Sr", "Sr", "Sr", "Sr", "Sr", "Sr", "Sr", "Sr", "Sr", "Sr"], "cell": [[5.524, 0.0, 0.0], [0.0, 5.524, 0.0], [0.100732, 0.055113, 47.532934]], "positions": [[1.175405, 1.663973, 47.132746], [1.111302, 1.628901, 7.658536], [1.147932, 1.648942, 15.71726], [3.945616, 1.098695, 8.355734], [3.982246, 1.118736, 16.414458], [1.715747, 4.500459, 47.235925], [1.651644, 4.465387, 7.761715], [1.688274, 4.485428, 15.820439], [4.485958, 3.935181, 8.458912], [4.522588, 3.955222, 16.517636], [0.438814, 0.159591, 1.972476], [0.475444, 0.179632, 10.0312], [0.512074, 0.199673, 18.089924], [2.251355, 2.825996, 2.053756], [2.287985, 2.846037, 10.11248], [2.324615, 2.866078, 18.171204], [1.197957, 1.674017, 4.462508], [1.234587, 1.694058, 12.521232], [1.271217, 1.714099, 20.579956], [3.840476, 1.15615, 3.737084], [3.877106, 1.176191, 11.795808], [3.913736, 1.196232, 19.854532], [1.720153, 4.387891, 4.321641], [1.756783, 4.407932, 12.380365], [1.793413, 4.427973, 20.439089], [4.362673, 3.870023, 3.596216], [4.399303, 3.890064, 11.65494], [4.435933, 3.910105, 19.713664], [5.121816, 5.38445, 6.086249], [5.158446, 5.404491, 14.144973], [3.309275, 2.718044, 6.004969], [3.345905, 2.738085, 14.063693], [3.382535, 2.758126, 22.122417], [0.0, 0.0, -0.0], [0.03663, 0.020041, 8.058724], [0.07326, 0.040082, 16.117448], [2.79863, 2.782041, 8.058724], [2.83526, 2.802082, 16.117448], [0.018315, 0.01002, 4.029362], [0.054945, 0.030061, 12.088086], [0.091575, 0.050102, 20.14681], [2.780315, 2.77202, 4.029362], [2.816945, 2.792061, 12.088086], [2.853575, 2.812102, 20.14681], [2.822088, 5.338035, 2.025595], [2.858718, 5.358076, 10.084319], [2.895348, 5.378117, 18.143043], [5.496886, 2.569717, 1.995684], [5.533516, 2.589758, 10.054408], [0.046146, 2.609799, 18.113132], [2.738542, 0.206006, 6.03313], [2.775172, 0.226047, 14.091854], [0.063744, 2.974324, 6.06304], [0.100374, 2.994365, 14.121764], [0.137004, 3.014406, 22.180488], [1.480744, 1.437145, 24.024937], [1.480743, 1.437145, 31.831535], [1.480743, 1.437145, 39.638133], [4.242744, 1.435081, 24.201344], [4.242744, 1.435081, 32.007942], [4.242744, 1.435081, 39.81454], [4.142011, 1.379968, 0.088204], [1.482721, 4.199145, 24.024937], [1.482721, 4.199145, 31.831535], [1.482721, 4.199145, 39.638133], [4.244722, 4.197081, 24.201344], [4.244722, 4.197081, 32.007942], [4.244722, 4.197081, 39.81454], [4.143989, 4.141968, 0.088204], [0.224641, 0.055409, 26.06479], [0.224641, 0.055409, 33.871388], [0.224641, 0.055409, 41.677986], [2.738824, 2.817409, 26.06479], [2.738824, 2.817409, 33.871388], [2.738824, 2.817409, 41.677986], [1.480744, 1.437145, 28.104643], [1.480743, 1.437145, 35.911241], [1.480744, 1.437145, 43.717839], [4.242744, 1.435081, 27.928235], [4.242744, 1.435081, 35.734833], [4.242744, 1.435081, 43.541431], [1.482721, 4.199145, 28.104643], [1.482721, 4.199145, 35.911241], [1.482721, 4.199145, 43.717839], [4.244722, 4.197081, 27.928235], [4.244722, 4.197081, 35.734833], [4.244722, 4.197081, 43.541431], [5.500824, 0.054817, 22.161491], [5.500824, 0.054817, 29.968089], [5.500824, 0.054817, 37.774687], [5.500824, 0.054817, 45.581285], [2.98664, 2.816817, 29.968089], [2.98664, 2.816817, 37.774687], [2.98664, 2.816817, 45.581285], [0.100733, 0.055113, 24.11314], [0.100733, 0.055113, 31.919738], [0.100733, 0.055113, 39.726336], [2.862732, 2.817113, 24.11314], [2.862732, 2.817113, 31.919738], [2.862732, 2.817113, 39.726336], [2.762, 2.762, -0.0], [0.100733, 0.055113, 28.016439], [0.100733, 0.055113, 35.823037], [0.100733, 0.055113, 43.629635], [2.862732, 2.817113, 28.016439], [2.862732, 2.817113, 35.823037], [2.862732, 2.817113, 43.629635], [2.865151, 0.054796, 26.06479], [2.865151, 0.054796, 33.871388], [2.865151, 0.054796, 41.677986], [0.098314, 2.816796, 26.06479], [0.098314, 2.816796, 33.871388], [0.098314, 2.816796, 41.677986], [2.860313, 0.05543, 22.161491], [2.860313, 0.05543, 29.968089], [2.860313, 0.05543, 37.774687], [2.860313, 0.05543, 45.581285], [0.103152, 2.81743, 29.968089], [0.103152, 2.81743, 37.774687], [0.103152, 2.81743, 45.581285]]}, "structure_after_relaxing_A": {"symbols": ["O", "O", "O", "O", "O", "O", "O", "O", "O", "O", "O", "O", "O", "O", "O", "O", "O", "O", "O", "O", "O", "O", "O", "O", "O", "O", "O", "O", "O", "O", "O", "O", "O", "Ga", "Ga", "Ga", "Sc", "Sc", "Sc", "Sc", "Sc", "Ga", "Ga", "Ga", "La", "La", "La", "Bi", "Bi", "Bi", "La", "La", "Bi", "Bi", "Bi", "O", "O", "O", "O", "O", "O", "O", "O", "O", "O", "O", "O", "O", "O", "O", "O", "O", "O", "O", "O", "O", "O", "O", "O", "O", "O", "O", "O", "O", "O", "O", "O", "O", "O", "O", "O", "O", "O", "O", "Ti", "Ti", "Ti", "Ti", "Ti", "Ti", "Ti", "Ti", "Ti", "Ti", "Ti", "Ti", "Ti", "Sr", "Sr", "Sr", "Sr", "Sr", "Sr", "Sr", "Sr", "Sr", "Sr", "Sr", "Sr", "Sr"], "cell": [[5.524, 0.0, 0.0], [0.0, 5.524, 0.0], [0.100732, 0.055113, 47.532934]], "positions": [[1.39626, 1.557048, 47.346459], [1.111302, 1.628901, 7.658536], [1.120167, 1.673081, 15.74307], [3.945616, 1.098695, 8.355734], [3.950251, 1.105691, 16.388628], [1.68171, 4.334205, 47.383823], [1.651644, 4.465387, 7.761715], [1.679768, 4.497692, 15.830565], [4.485958, 3.935181, 8.458912], [4.503451, 3.97469, 16.522088], [0.394479, 0.123425, 1.972233], [0.475444, 0.179632, 10.0312], [0.471551, 0.250126, 18.070459], [2.327938, 2.799638, 2.000274], [2.287985, 2.846037, 10.11248], [2.374725, 2.848645, 18.155882], [1.215769, 1.667448, 4.449016], [1.234587, 1.694058, 12.521232], [1.15505, 1.79503, 20.40486], [3.864438, 1.175349, 3.69267], [3.877106, 1.176191, 11.795808], [3.878702, 1.183628, 19.884164], [1.734946, 4.39495, 4.277047], [1.756783, 4.407932, 12.380365], [1.762264, 4.433947, 20.318013], [4.358303, 3.869211, 3.582552], [4.399303, 3.890064, 11.65494], [4.488456, 3.838294, 19.947204], [5.122848, 5.382979, 6.075954], [5.158446, 5.404491, 14.144973], [3.314057, 2.711305, 5.996732], [3.345905, 2.738085, 14.063693], [3.223159, 2.80053, 22.146759], [0.030872, -0.026555, 0.027214], [0.03663, 0.020041, 8.058724], [0.049644, 0.037525, 16.098462], [2.79863, 2.782041, 8.058724], [2.859414, 2.813933, 16.110232], [0.017213, 0.00741, 4.012071], [0.054945, 0.030061, 12.088086], [0.104552, 0.080666, 20.132425], [2.778014, 2.773888, 3.998245], [2.816945, 2.792061, 12.088086], [2.792892, 2.796674, 20.153011], [2.796472, 5.362764, 1.98009], [2.858718, 5.358076, 10.084319], [2.891132, 5.383168, 18.146908], [5.417161, 2.584771, 1.948423], [5.533516, 2.589758, 10.054408], [0.132296, 2.558251, 18.138965], [2.733224, 0.202478, 6.020235], [2.775172, 0.226047, 14.091854], [0.057755, 2.964594, 6.05233], [0.100374, 2.994365, 14.121764], [-0.061329, 3.101464, 21.96516], [1.451778, 1.432633, 23.966559], [1.480743, 1.437145, 31.831535], [1.504517, 1.407221, 39.634498], [4.205004, 1.356808, 24.273221], [4.242744, 1.435081, 32.007942], [4.263701, 1.450948, 39.831062], [4.039474, 1.27291, 0.321106], [1.534328, 4.203413, 23.985975], [1.482721, 4.199145, 31.831535], [1.461643, 4.166018, 39.638681], [4.271582, 4.126661, 24.308511], [4.244722, 4.197081, 32.007942], [4.21861, 4.209256, 39.834468], [4.314796, 3.97911, 0.366172], [0.278665, 0.034513, 26.071207], [0.224641, 0.055409, 33.871388], [0.251818, 0.049265, 41.691084], [2.686003, 2.776444, 26.068427], [2.738824, 2.817409, 33.871388], [2.708276, 2.799194, 41.697907], [1.510034, 1.383068, 28.137135], [1.480743, 1.437145, 35.911241], [1.471158, 1.430023, 43.786683], [4.273195, 1.432876, 27.915473], [4.242744, 1.435081, 35.734833], [4.235493, 1.41349, 43.526871], [1.460538, 4.147198, 28.127071], [1.482721, 4.199145, 35.911241], [1.494722, 4.184723, 43.773351], [4.221371, 4.194215, 27.908776], [4.244722, 4.197081, 35.734833], [4.245758, 4.173639, 43.511924], [5.351338, -0.13937, 22.195103], [5.488989, 0.040125, 29.969508], [5.500824, 0.054817, 37.774687], [5.402225, 0.012594, 45.605329], [2.999733, 2.807399, 29.96931], [2.98664, 2.816817, 37.774687], [3.098495, 2.807643, 45.623356], [0.067, 0.153447, 24.142288], [0.100733, 0.055113, 31.919738], [0.104626, 0.083332, 39.7512], [2.84356, 2.904451, 24.123152], [2.862732, 2.817113, 31.919738], [2.859344, 2.843972, 39.722933], [2.67444, 2.734526, -0.004881], [0.09374, 0.098297, 28.023179], [0.100733, 0.055113, 35.823037], [0.08342, 0.118346, 43.692102], [2.844901, 2.857568, 28.018539], [2.862732, 2.817113, 35.823037], [2.864228, 2.881102, 43.627494], [2.853878, 0.086491, 26.084004], [2.865151, 0.054796, 33.871388], [2.862793, 0.088181, 41.680541], [0.086978, 2.854257, 26.067178], [0.098314, 2.816796, 33.871388], [0.095651, 2.848287, 41.684165], [2.803682, 0.18669, 22.165233], [2.858794, 0.062511, 29.976918], [2.860313, 0.05543, 37.774687], [2.850507, 0.108217, 45.559121], [0.096141, 2.826168, 29.973637], [0.103152, 2.81743, 37.774687], [0.094348, 2.877, 45.591139]]}}, "run_times": ["r²SCAN relaxation of a strained layer in the DFT code, 2 runs (20 atoms): 66 to 165 s each on 16 vCPUs (Intel Xeon).", "r²SCAN bands and permittivity of a strained layer in the DFT code (20 atoms): 194 s on 16 vCPUs (AMD EPYC).", "r²SCAN, HSE06, dielectric-dependent hybrid and spin–orbit levels of a strained layer in the DFT code, 2 runs (20 atoms): 81 to 156 s each on 16 vCPUs (AMD EPYC).", "r²SCAN relaxation of a strained layer in the DFT code, 2 runs (20 atoms): 23 to 38 s each on 16 vCPUs (AMD EPYC).", "r²SCAN bands and permittivity of a strained layer in the DFT code (20 atoms): 263 s on 16 vCPUs (AMD EPYC).", "r²SCAN relaxation of the superlattice (120 atoms): 335 s on 16 vCPUs (Intel Xeon)."]}